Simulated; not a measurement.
{"formula": "Zr3Cu2Al", "space_group": "P4/mmm", "property": "Bader charges", "method": {"name": "r²SCAN, with Bader's analysis of the density", "program": "our DFT code", "known_error": "In our tests on over 100 crystals, our DFT code's and VASP's mean charges of an element differed by 0.01 e in the median, and by about 0.3 e at most, in perchlorates, where our DFT code's match a calculation with all the electrons."}, "notes": ["Sites are numbered by element in the order of the structure's list, and are given only where an element's atoms differ by 0.05 e or more.", "A Bader charge is not an oxidation state: in a salt it's usually smaller, and in an alloy it also counts how the atoms share the space.", "Our own script averages the atoms' charges, and gives any maximum of the density on a bond between two like atoms of a non-metal or metalloid to those atoms.", "Electrons between the atoms, as in an electride, count as an atom's unless the density has a maximum there."], "caution": "The crystal's structure or ground state is in some doubt; see the notes after the results.", "values": {"mean_charges_e": {"Zr": 1.08, "Cu": -1.18, "Al": -0.89}, "charges_of_unlike_sites_e": {"Zr1": 1.26, "Zr2": 0.99}, "mean_basin_volumes_Å3": {"Zr": 16.4, "Cu": 18.4, "Al": 21.4}}, "structure": {"cell": {"a": 3.158, "c": 10.782}, "sites": [["Zr", "1a", 0, 0, 0], ["Zr", "2g", 0, 0, 0.319], ["Cu", "2h", 0.5, 0.5, 0.1524], ["Al", "1d", 0.5, 0.5, 0.5]], "relaxed_in": "r²SCAN", "starting_structure": "a calculated one from the Alexandria database"}, "ground_state": {"method": "r²SCAN", "program": "our DFT code", "energy_above_hull_meV_per_atom": 69, "magnetic_order": "antiferromagnetic", "kind_of_order_is_decided_in_this_method": false}, "notes_on_the_results": {"notes": ["The remaining notes are on the crystal's structure and ground state.", "The magnetic order is undecided, since the lowest states are too close to rank with confidence. DFT often gives a metal weak moments that the real one lacks, so this one's may not be real."]}, "run_times": {"this_property": ["Our DFT code, r²SCAN single point with Bader charges (12 atoms, 484 k-points, spin-polarised): 25 s on 16 vCPUs (AMD EPYC)."]}}